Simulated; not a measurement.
{"step": "RuF5* + Al* → RuF4* + AlF*", "face": "RuAl(110)", "about": "Part of a network of reactions for the thermal atomic layer deposition of RuAl on itself. The slab was cut from the crystal at rev-vdW-DF2's lattice (a = 2.993 Å), and is 6.3 Å thick, with its lowest 50% of atoms held and Al and Ru outermost. In rev-vdW-DF2 its surface energy is 42% above that of the lowest face that was tried, (100), at chemical potentials midway between those of the film's equilibria with its two neighbouring solids. In rev-vdW-DF2's tests of this slab with Cl, CO and an adatom, a finer k-mesh than the energies' moved an energy of adsorption by up to 0.007 eV (0.4%), a wider cell (where the site was the same) by 0.01 eV (0.6%), and more held layers by 0.05 eV (2.7%), where the percentages are of those energies' mean size. The clean slab has no moment in rev-vdW-DF2, but r²SCAN+rVV10 has a magnetic state that is 1 meV an atom lower, which isn't used.", "method": "Plane-wave PAW DFT in our DFT code. rev-vdW-DF2 made the structures and vibrations, from starts that learned potentials proposed, and r²SCAN+rVV10, optB88-vdW and RPBE are single points on those structures. optB88-vdW is close kin to rev-vdW-DF2, so their agreement shows little, and RPBE has no dispersion, so it binds large fragments too weakly. A star marks what is adsorbed. Each fragment is alone in its cell on a clean face, where a film that grows is crowded and rough. Energies are electronic, with no zero-point energy unless they say so. The slab is Al32Ru32, with its lowest 32 atoms held, in a cell of 1.01 nm² by 22.5 Å, with a dipole correction. Its k-mesh is 2×2 shifted for structures and 3×3 for energies, which are extrapolated from a Gaussian smearing of 0.2 eV. Each energy had a search for lower electronic states. rev-vdW-DF2's also tested for a magnet, and the other methods have spin only where it found one. Wavenumbers are with the slab held still, so by the reduced mass the stretch of a bond to one of its atoms is too low, by up to about half where that atom is much the lighter. Reactants and products are each at their lowest found, and apart, from runs that aren't among those timed here. For a metal complex that any cycle doses, a whole silane, H2, O2, O3 and N2O, that is only among the forms in which it lands from the gas. Atoms count as bonded within 1.22 times the sum of their covalent radii plus 0.1 Å, and hollows of different stacking aren't told apart.", "search": "The learned potential PET-MAD began 18 scans and 40 guesses with the bonds half made, and refined the lowest, which it also tried at 24 other places. Another learned potential climbed from 32 copies of the lowest tops. DFT tried 2 of the lowest paths, and a lower one may exist. Moves between sites and conformers are taken to be faster than the step. One calculator jumped between all these structures, which is the likely cause of any warning on its trajectory's energy.", "known_errors": ["Against 15 barriers of small molecules on Ru, Rh, Ir and NiAl, derived from measurements (three are those of functionals that match molecular beams, one of them RPBE), the mean absolute error was 0.41 eV (46% of the mean size) in rev-vdW-DF2, 0.50 (55%) in r²SCAN+rVV10, 0.35 (39%) in optB88-vdW and 0.16 (18%) in RPBE. On average rev-vdW-DF2 put the 7 from the gas 0.56 eV (77%) too low, the 5 splittings on the surface 0.29 eV (31%) too low and the 3 recombinations 0.28 eV (22%) too high. In rev-vdW-DF2, 29 differences between them of over 0.2 eV (0.87 on average) were 58% off, and 86% had the right sign. So rev-vdW-DF2 missed our pass mark (0.2 eV and 25%, with differences under 50% off and 85% right in sign). RPBE met it. Trends between faces are barely tested. No measured case had a halogen, a precursor or a large ligand, or was on Mo or a silicide.", "In all 26 whole reactions that were checked against tabulated enthalpies (of metal halides, carbonyls and RuO₄), all four methods put the way from the gaseous precursor to the film too far uphill, by a mean 1.6 to 1.9 eV a molecule (47% to 57% of the mean size). Their spread doesn't show this error, and how it's shared among the steps is unknown.", "A random 162 steps were searched again on PET-MAD alone, about three times as hard and from another seed. In rev-vdW-DF2 its top was over 0.1 eV lower (about 14% of a typical barrier) in 24, and that much higher in 11. Only 10 of the lower ones were converged saddles that lead to the products, and those were at most 0.5 eV lower.", "As a test of the program alone, VASP made r²SCAN+rVV10 single points on the same structures for 1099 steps of smaller fragments without spin. Its barriers differed from our DFT code's by a mean 0.004 eV (0.6% of their mean size), and by at most 0.03."], "outcome": "The top is a saddle that was converged on DFT's forces, with a negative curvature along its mode. DFT relaxations from its two sides gave the structures before and after it. Those could stop at 0.05 eV/Å, so either may be a shelf and no true minimum.", "top_above_the_reactants_eV": {"rev-vdW-DF2": -0.04, "r²SCAN+rVV10": 0.05, "optB88-vdW": -0.05, "RPBE": -0.03, "range": "0.10 eV, of values near zero (0.10 eV without RPBE)"}, "reaction_energy_eV": {"rev-vdW-DF2": -2.07, "r²SCAN+rVV10": -2.1, "optB88-vdW": -2.1, "RPBE": -2.24, "range": "0.17 eV, 8% of their mean size (0.03 eV without RPBE)", "signs": "agree"}, "rates": {"about": "By transition-state theory, at kT/h over the highest in free energy of the top and the two sides, with no tunnelling, diffusion or count of equivalent paths. Where two fragments meet, a constant is per site, and is to be multiplied by both coverages. The adsorbate's atoms vibrate harmonically on a rigid slab, with imaginary modes and those under 50 cm⁻¹ raised to that, which understates the entropy of what is loosely bound.", "°C": [200, 300, 400], "forward": {"rev-vdW-DF2_zero_point_change_to_the_top_eV": -0.03, "rev-vdW-DF2_prefactor_over_the_top_at_300_°C_per_s": "6.6e+12", "log10_rate_constant_per_s": {"rev-vdW-DF2": [13.0, 13.1, 13.1], "r²SCAN+rVV10": [12.6, 12.6, 12.7], "optB88-vdW": [13.0, 13.1, 13.1], "RPBE": [13.0, 13.1, 13.1], "range": [0.4, 0.5, 0.4], "range_without_RPBE": [0.4, 0.5, 0.4]}}, "backward": {"rev-vdW-DF2_zero_point_change_to_the_top_eV": -0.03, "rev-vdW-DF2_prefactor_over_the_top_at_300_°C_per_s": "3.5e+12", "log10_rate_constant_per_s": {"rev-vdW-DF2": [-9.3, -5.4, -2.6], "r²SCAN+rVV10": [-10.1, -6.1, -3.3], "optB88-vdW": [-9.6, -5.7, -2.8], "RPBE": [-11.1, -6.9, -3.9], "range": [1.8, 1.5, 1.3], "range_without_RPBE": [0.8, 0.7, 0.7]}}}, "in_rev-vdW-DF2": {"apart": {"RuF5*": "Ru to 2 Al and 1 Ru; F to 1 Al (×4)", "Al*": "Al to 2 Al and 2 Ru", "AlF*": "Al to 2 Al and 2 Ru", "RuF4*": "Ru to 4 Al and 1 Ru; F to 1 Al (×4)"}, "along_the_path": {"before": {"eV_against_the_top_on_the_structures_mesh": -0.05, "parting_Ru1–F5_Å": 2.16, "forming_F5–Al7_Å": 2.85, "bonded": "Ru to 2 Al and 1 Ru; F to 1 Al (×4); Al to 2 Al and 2 Ru"}, "top": {"eV_against_the_top_on_the_structures_mesh": 0.0, "parting_Ru1–F5_Å": 2.32, "forming_F5–Al7_Å": 2.28, "bonded": "Ru to 2 Al and 1 Ru; F to 1 Al (×4); Al to 2 Al and 2 Ru"}, "after": {"eV_against_the_top_on_the_structures_mesh": -2.11, "parting_Ru1–F5_Å": 4.95, "forming_F5–Al7_Å": 1.66, "bonded": "Ru to 3 Al and 1 Ru; F to 1 Al (×4); Al to 2 Al and 2 Ru"}}, "at_the_top": {"bonds_to_the_slab_Å": {"Ru1–Ru(s)": [2.29], "Ru1–Al(s)": [3.07, 3.12], "F2–Al(s)": [1.85], "F3–Al(s)": [1.86], "F5–Al(s)": [1.89], "F6–Al(s)": [1.82], "Al7–Ru(s)": [2.43, 2.45], "Al7–Al(s)": [2.67, 2.94]}, "own_bonds_Å": {"Ru1–F2": 2.08, "Ru1–F3": 2.06, "Ru1–F4": 1.92, "Ru1–F5": 2.32, "Ru1–F6": 2.13, "F5–Al7": 2.28}, "bader_charge_e": -1.28, "bader_charges_e": {"Ru1": 1.32, "F2": -0.79, "F3": -0.78, "F4": -0.56, "F5": -0.88, "F6": -0.8, "Al7": 1.21}, "work_function_eV": {"clean": 4.91, "with_it": 5.73}, "d_band_centre_of_the_bonded_atoms_when_clean_eV": -0.83, "largest_move_of_a_slab_atom_Å": 0.43, "wavenumbers_cm-1": "136i 67 77 91 112 121 152 165 184 192 195 204 290 322 331 344 361 391 395 407 556", "structure_Å": "Ru1 0.00 0.00 2.03; F2 -2.06 -0.21 2.01; F3 0.44 -2.01 2.12; F4 0.04 0.61 3.85; F5 -0.61 2.23 1.89; F6 2.12 0.21 2.11; Al7 -2.40 3.64 1.86; Al(s) 0.85 -2.43 0.36; Al(s) -2.56 0.09 0.25; Ru(s) 0.19 0.14 -0.25; Al(s) -0.74 2.61 0.04; Al(s) 2.79 0.11 0.42; Al(s) -4.23 4.97 -0.02; Ru(s) -1.60 5.05 0.01; Ru(s) -3.43 2.51 -0.04"}}, "notes": ["In rev-vdW-DF2, optB88-vdW, RPBE the top lies below the reactants or the products, so the barrier is only the rise to the higher of those."], "notes_on_the_results": {"doubts": ["RuF4* has a moment, but r²SCAN+rVV10 would make the whole slab a magnet. So that method ran without spin, and its energy includes rev-vdW-DF2's change with spin, of -0.00 eV."]}, "run_times": ["a search for a fragment's poses with the learned potential PET-MAD (70 atoms): 698 s on 16 vCPUs (AMD EPYC).", "a search for a step's saddles with the learned potential PET-MAD (71 atoms): 1,338 s on 16 vCPUs (AMD EPYC).", "rev-vdW-DF2 search for a saddle and its ends in our DFT code, with the learned potential PET-MAD choosing the steps (71 atoms): 1,855 s on 16 vCPUs (Intel Xeon).", "rev-vdW-DF2 relaxation of a slab in our DFT code (64 atoms): 22 s on 16 vCPUs (AMD EPYC).", "rev-vdW-DF2 single point on a slab in our DFT code, with a search for lower electronic states, 3 runs (64 to 71 atoms): 40 to 566 s each on 16 vCPUs (AMD EPYC, Intel Xeon).", "r²SCAN+rVV10 single point on a slab in our DFT code, with a search for lower electronic states, 2 runs (64 to 71 atoms): 60 to 129 s each on 16 vCPUs (AMD EPYC).", "optB88-vdW single point on a slab in our DFT code, with a search for lower electronic states, 2 runs (64 to 71 atoms): 37 to 61 s each on 16 vCPUs (AMD EPYC, Intel Xeon).", "RPBE single point on a slab in our DFT code, with a search for lower electronic states, 2 runs (64 to 71 atoms): 22 to 25 s each on 16 vCPUs (AMD EPYC, Intel Xeon).", "searches for saddles and their ends with a learned potential, and not DFT (71 atoms): 23 s on one shared H100.", "rev-vdW-DF2 force constants of an adsorbate by finite differences in our DFT code, 2 runs (71 atoms): 176 to 189 s each on 16 vCPUs (AMD EPYC)."]}